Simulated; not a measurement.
{"formula": "Cs3Be2Cl8", "space_group": "R-3m", "property": "band gap", "method": {"name": "HSE06, without phonons or spin–orbit coupling", "program": "dft", "known_error": "In our tests HSE06 and r²SCAN disagreed on which magnets are half-metals, as on Co₂MnSi and Co₂FeSi, and we have no test of one spin's gap against measurement."}, "notes": ["HSE06 exaggerates a metal's splitting of the spins, and can make a half-metal of one that really has no such gap, or no moments.", "The calculation keeps the crystal's symmetry, so it could miss a gap that needs orbitals or charges to order, or atoms to pair.", "The remaining notes are on the crystal's structure and ground state.", "Without a U, r²SCAN+rVV10 can turn an insulating oxide or halide with moments into a metal.", "r²SCAN+rVV10 can give a metal moments that are too large, or that the real one lacks, and can choose the wrong order."], "values": {"band_gap_eV": 0.0, "gap_of_one_spin_eV": 7.33, "sizes_of_the_largest_moments_within_atomic_spheres_μB": {"Cl": 0.14}}, "structure": {"cell": {"a": 6.96, "c": 27.184}, "sites": [["Cs", "3a", 0, 0, 0], ["Cs", "6c", 0, 0, 0.209], ["Be", "6c", 0, 0, 0.4127], ["Cl", "6c", 0, 0, 0.3379], ["Cl", "18h", 0.1583, 0.8417, 0.5635]], "relaxed_in": "r²SCAN+rVV10", "starting_structure": "a calculated one from the Alexandria database"}, "ground_state": {"method": "r²SCAN+rVV10", "program": "dft", "energy_above_hull_meV_per_atom": 77, "band_gap_eV": 0.0, "magnetic_order": "ferromagnetic", "kind_of_order_is_decided_in_this_method": false}, "notes_on_the_results": {"notes": ["It is a half-metal in HSE06: the majority spin has a gap of 7.33 eV, with the Fermi level about 0.2 eV above the gap's lower edge.", "In r²SCAN+rVV10 it is a half-metal too."]}, "run_times": {"this_property": ["HSE06 single point with band energies (13 atoms, 49 k-points, bands at 5 k-points, spin-polarised): 30 s on 16 vCPUs (AMD EPYC)."]}}